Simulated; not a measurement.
{"formula": "CeY2UO8", "space_group": "Pmmm", "property": "Bader charges", "method": {"name": "r²SCAN, with Bader's analysis of the density", "program": "our DFT code", "known_error": "In our tests on over 100 crystals, our DFT code's and VASP's mean charges of an element differed by 0.01 e in the median, and by about 0.3 e at most, in perchlorates, where our DFT code's match a calculation with all the electrons."}, "notes": ["Sites are numbered by element in the order of the structure's list, and are given only where an element's atoms differ by 0.05 e or more.", "A Bader charge is not an oxidation state: in a salt it's usually smaller, and in an alloy it also counts how the atoms share the space.", "Our own script averages the atoms' charges, and gives any maximum of the density on a bond between two like atoms of a non-metal or metalloid to those atoms.", "The values leave out spin–orbit coupling.", "The remaining notes are on the crystal's structure and ground state.", "Where empty 5f levels set the gap, that in r²SCAN can be far narrower than a hybrid functional's, and we haven't tested it against measurement."], "structure": {"cell": {"a": 3.79, "b": 5.347, "c": 7.529}, "sites": [["Ce", "1a", 0, 0, 0], ["Y", "2t", 0.5, 0.5, 0.25], ["U", "1c", 0, 0, 0.5], ["O", "2o", 0.5, 0.2488, 0], ["O", "2p", 0.5, 0.2317, 0.5], ["O", "4u", 0, 0.2399, 0.2692]], "relaxed_in": "r²SCAN", "starting_structure": "a calculated one from the Alexandria database"}, "values": {"mean_charges_e": {"Ce": 2.4, "Y": 2.27, "U": 2.99, "O": -1.24}, "charges_of_unlike_sites_e": {"O1": -1.29, "O2": -1.21, "O3": -1.23}, "mean_basin_volumes_Å3": {"Ce": 14.9, "Y": 11.8, "U": 13.7, "O": 12.5}}, "ground_state": {"method": "r²SCAN", "program": "our DFT code", "energy_above_hull_meV_per_atom": 8, "magnetic_order": "none"}, "run_times": {"this_property": ["Our DFT code, r²SCAN single point with Bader charges (12 atoms, 240 k-points): 67 s on 4 vCPUs (Intel Xeon)."]}}